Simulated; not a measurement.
{"formula": "Ga8As7N", "space_group": "F-43m", "property": "vacancy", "of": {"defect": "Ga vacancy", "site": ["Ga", "16e", 0.6107, 0.6107, 0.6107], "charge": 0}, "method": {"name": "r²SCAN supercell, relaxed in a fixed cell", "program": "dft", "known_error": "In 25 pure metals the vacancy's energy was 0.3 eV from the measured one on average and up to 1.1 eV off; no alloy or metallic compound was checked, and of magnetic compounds only two oxides, whose O vacancies were 0.3 and 0.9 eV too high."}, "notes": ["It is in a supercell of 64 atoms that repeats every 11.1 Å.", "Its cell was run without spin, so no moment was looked for.", "In the compound the chemical potential of Ga is at most its element's, and wherever it is lower, the vacancy costs less by as much.", "An element's sites are numbered in the order in which the structure lists them."], "caution": "The crystal's structure or ground state is in some doubt; see the notes after the results.", "values": {"formation_energy_with_its_atom_put_in_its_element_eV": 2.8, "the_same_with_no_atom_moved_eV": 3.74, "element_as": "α-Ga (space group Cmce)", "change_of_net_moment_muB": null}, "structure": {"cell": {"a": 11.057}, "sites": [["Ga", "16e", 0.1259, 0.1259, 0.1259], ["Ga", "16e", 0.6107, 0.6107, 0.6107], ["As", "4a", 0, 0, 0], ["As", "24g", 0.501, 0.25, 0.25], ["N", "4b", 0.5, 0.5, 0.5]], "relaxed_in": "r²SCAN", "starting_structure": "an ordered model of a disordered alloy, made by putting other elements into a structure from the Materials Project or the Crystallography Open Database and relaxing it with the learned potential PET-OMat"}, "ground_state": {"method": "r²SCAN", "program": "dft", "energy_above_hull_meV_per_atom": 135, "magnetic_order": "none"}, "notes_on_the_results": {"notes": ["Of the sites that DFT relaxed, the cheapest is Ga2.", "Relaxing moves the nearest atoms: 1 N by 0.53 Å outwards; 3 As by 0.11 Å inwards on average.", "A learned potential (PET-OMat) gave DFT its first guesses. It also pushed the atoms around this vacancy to look for other minima, and the lowest that it reached in that way led DFT to a higher form. From the undistorted crystal, DFT reached the same energy. Also relaxed: Ga1, 0.44 eV higher (its largest move is As's 0.35 Å); Ga2 from a pushed guess, 0.81 eV higher (its largest move is As's 2.44 Å and its shortest new contact is As–N at 2.05 Å). That comparison is only on the relaxation's coarser k-points.", "The remaining notes are on the crystal's structure and ground state.", "The ground state's bands, in r²SCAN, touch or overlap only slightly, and that functional can close a real gap."]}, "run_times": {"this_property": ["The learned potential PET-OMat, relaxations of a supercell with a vacancy (63 atoms, 2 defect positions): 50 s on 16 vCPUs (AMD EPYC).", "r²SCAN relaxation in a fixed cell, 6 runs (3×3×3 k-mesh): from 66 s (63 atoms, 5 steps) to 3.1 min (63 atoms, 8 steps) on 16 vCPUs (AMD EPYC), summing to 9.1 min.", "r²SCAN single point, 2 runs (16 atoms): 20 s (108 k-points) and 32 s (432 k-points) on 4 vCPUs (Intel Xeon).", "r²SCAN single point, 3 runs (63 atoms): from 45 s (3×3×3 k-mesh) to 2.0 min (108 k-points) on 16 vCPUs (AMD EPYC), summing to 3.6 min.", "Together these used 3.7 vCPU-hours.", "Its runs, timed or not, include those on the perfect crystal, but not any shared ones behind its element's energy."]}}